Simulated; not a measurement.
{"material": "amorphous SiO₂/largely crystalline HfO₂ with an oxide layer of 75% Ge and 25% Ba", "family": "dipole layers between amorphous silica and largely crystalline hafnia", "design": {"dopant": "Ba", "codopant": "Ge", "share": 75}, "added_cations_1e14_per_cm2": {"Ba": 1.81, "Ge": 5.44}, "method": "Learned potentials made this structure. NEP89 quenched the two films, and PET-MAD relaxed them, and then, with every mass set to 25 u, melted the middle of the stack at 5000 K, held it at 3200 K for 4.5 ps, cooled it to 1400 K in 9 ps and then to 100 K, and relaxed it. r²SCAN at 500 eV (PAW, Γ point, dipole correction) then relaxed it for up to 12 steps, towards 0.12 eV/Å. Atoms tagged 0 stayed where the potentials put them, and those tagged 2 moved as one body. The undoped stacks' and crystalline oxides' values were calculated beforehand in the DFT code, with the same PAW files. A threshold shift is the vacuum step of a blank, which is the same stack with a layer of HfO₂, less this stack's.", "check_against_measurements": "This method missed its check: for six elements, differences between mean shifts were 0.32 V off, where 0.25 was allowed and predicting no change gives 0.44. That supports a large change's direction, and not its size. The other quantities are unchecked. No measured shift was compared for Ba. No measured shift was compared for Ge.", "limits": "There is no silicon channel, gate metal or fixed charge, and the layer was put at the interface by hand. The potentials have no explicit long-range electrostatics. PET-MAD's energies favour large dipoles more than r²SCAN's do, so it probably exaggerates differences between layers. The slab's free faces can set its gap. The melt's height is fixed by an assumed volume for each oxide, which the added thickness mostly repeats.", "note": "This is one small glass. Its step scatters from glass to glass by 0.6 to 1.2 V, depending on the layer, so only the mean of many is a prediction. A state's shares are as the DFT code divides it among the atoms, and another division would give other shares.", "zero_of_the_shifts": "The blank only adds HfO₂ to HfO₂, which should shift nothing, yet its vacuum step lies 0.26 ± 0.05 V from that of the stack with no layer, for an unknown cause. So the zero of these shifts is unsure by about that much, and those from the blank were mostly more negative than the measured ones.", "threshold_shift_of_all_cells_V": {"mean": -0.513, "standard_error": 0.077, "cells": 126, "mean_from_the_stack_with_no_layer": -0.243}, "r2SCAN": {"vacuum_step_hafnia_less_silica_eV": -0.163, "slab_gap_eV": 3.649, "highest_filled_state_shares": {"O": 0.95, "Si": 0.0, "Hf": 0.05, "Ba": 0.0, "Ge": 0.0}, "lowest_empty_state_shares": {"O": 0.63, "Si": 0.03, "Hf": 0.07, "Ba": 0.03, "Ge": 0.24}, "threshold_shift_V": -0.384, "largest_force_left_eV_per_angstrom": 0.097, "dopants": {"Ba": {"effective_coordination_number": 4.85, "oxygen_bond_angstrom": 2.663, "share_of_its_oxygens_on_Si": 0.5, "share_of_its_oxygens_on_Hf": 0.42}, "Ge": {"effective_coordination_number": 3.97, "oxygen_bond_angstrom": 1.756, "share_of_its_oxygens_on_Si": 0.16, "share_of_its_oxygens_on_Hf": 0.58}}, "Si_O_Si_bridges": 45, "oxygens_on_one_Si": 6, "O_O_bonds": 0}, "structure_from_the_learned_potentials": {"cell_angstrom": [10.5, 10.5, 29.0], "elements": "O O Si Si O O O O O Si O O O Si Si Si O O Si O Si O O Si O Si O Si O O O O O O O Si Si O Si O Si Si Si O O O Si Si O Si O O O O Si O O Si O O O O O O Si O O O O O Si O Hf O O O O Hf Hf Hf O O O O O Hf O Hf O Hf O O O O Hf Hf O O Hf O O O Hf Hf Hf O O O O Hf O O Hf O O Hf Hf O O O O O O O O Hf O Hf O O O O Hf O O O Hf Hf O Hf O O Hf O O Ba Ge O O Ge O O Ge O Ge Ge O O Ge O O O O Ba O O", "tags": "0101110001010011111010110011101101100000001000010100000110111011010100112212122211112121211122221212111212221122211211221221111211121221222112121111111111111111111111", "positions_angstrom": [[4.548, 9.423, 6.101], [9.808, 3.474, 9.187], [1.286, 8.733, 8.71], [0.647, 2.624, 9.533], [6.95, 6.93, 15.156], [3.452, 1.186, 10.596], [8.358, 1.677, 8.271], [8.595, 7.397, 7.564], [8.01, 4.345, 7.376], [4.335, 6.734, 10.048], [7.079, 8.586, 5.611], [0.534, 1.607, 10.806], [4.397, 6.359, 8.488], [4.321, 5.8, 6.991], [5.578, 8.83, 11.902], [3.402, 0.615, 12.124], [8.862, 8.662, 9.795], [8.727, 4.774, 12.3], [9.418, 5.902, 11.486], [0.946, 1.65, 8.253], [9.358, 7.337, 8.977], [2.76, 8.645, 8.022], [5.903, 1.246, 9.5], [4.58, 4.331, 11.546], [8.089, 6.135, 5.385], [7.242, 4.876, 6.032], [5.351, 7.851, 13.161], [4.443, 1.971, 9.575], [4.663, 10.121, 12.271], [6.336, 0.711, 5.129], [4.885, 8.188, 10.541], [2.727, 6.503, 10.367], [6.229, 2.314, 7.168], [4.818, 8.436, 15.723], [2.98, 4.549, 11.901], [0.662, 1.818, 6.642], [0.393, 9.435, 6.035], [3.767, 2.085, 8.103], [6.037, 2.273, 5.571], [2.039, 2.406, 6.066], [8.977, 3.139, 7.84], [6.831, 1.205, 8.169], [0.7, 0.038, 11.228], [0.237, 0.528, 5.736], [6.647, 10.227, 7.548], [4.456, 2.57, 5.43], [3.451, 2.866, 6.686], [8.721, 8.821, 11.405], [1.895, 8.942, 5.593], [1.912, 5.132, 10.812], [9.952, 2.892, 6.557], [6.951, 3.549, 5.059], [3.434, 4.455, 6.968], [9.718, 8.455, 5.442], [8.378, 7.651, 5.977], [4.721, 3.409, 10.236], [1.687, 3.868, 9.811], [3.227, 8.516, 6.448], [9.783, 10.005, 11.83], [0.597, 5.681, 11.57], [1.936, 10.367, 12.308], [3.613, 6.975, 6.121], [5.123, 3.751, 12.94], [5.173, 5.74, 11.029], [6.135, 9.835, 6.051], [8.993, 6.061, 9.904], [0.512, 7.299, 8.887], [9.231, 7.442, 12.106], [0.296, 9.447, 7.648], [5.799, 5.492, 6.425], [5.483, 7.315, 14.722], [1.26, 9.576, 10.06], [1.46, 0.096, 22.411], [5.295, 8.85, 21.932], [9.083, 7.354, 20.172], [0.092, 0.099, 23.884], [4.509, 3.215, 15.651], [9.297, 1.845, 23.511], [1.46, 7.096, 22.41], [9.297, 8.844, 23.514], [7.593, 4.363, 16.135], [0.228, 0.69, 17.826], [3.888, 0.07, 20.33], [0.232, 5.424, 19.069], [5.34, 7.098, 23.89], [7.4, 8.688, 19.578], [8.152, 0.095, 23.939], [5.573, 5.308, 19.549], [2.572, 1.846, 22.127], [9.125, 5.311, 20.009], [5.227, 4.916, 17.48], [4.0, 4.023, 20.01], [0.093, 7.098, 23.884], [8.152, 3.596, 23.938], [4.045, 8.844, 23.515], [6.709, 7.096, 22.416], [7.691, 7.94, 17.804], [0.045, 5.351, 21.927], [0.594, 1.791, 19.549], [7.82, 1.846, 22.128], [6.995, 2.007, 15.102], [6.733, 0.175, 20.321], [7.932, 6.272, 16.775], [1.46, 3.596, 22.41], [3.623, 8.686, 19.825], [8.152, 7.095, 23.941], [5.341, 0.097, 23.889], [7.821, 5.347, 22.127], [3.975, 6.603, 19.453], [4.237, 1.991, 19.986], [7.823, 8.845, 22.128], [5.341, 3.597, 23.89], [4.044, 5.345, 23.516], [0.285, 8.121, 17.96], [9.777, 6.257, 16.011], [4.045, 1.844, 23.517], [6.217, 3.134, 16.753], [6.489, 7.011, 20.359], [0.046, 8.85, 21.927], [5.294, 5.35, 21.933], [2.387, 4.7, 17.782], [0.092, 3.597, 23.882], [2.9, 3.596, 23.938], [1.124, 0.016, 20.339], [4.39, 6.14, 14.726], [7.581, 1.848, 19.576], [6.829, 3.626, 20.373], [6.71, 0.095, 22.417], [2.659, 1.74, 18.574], [5.67, 2.242, 18.633], [7.099, 9.84, 16.18], [2.9, 0.095, 23.939], [2.234, 5.301, 19.601], [0.045, 1.85, 21.925], [2.574, 8.846, 22.124], [1.496, 3.45, 20.332], [9.296, 5.345, 23.512], [6.708, 3.596, 22.416], [5.294, 1.851, 21.932], [3.444, 5.07, 16.235], [1.722, 7.389, 20.295], [2.899, 7.095, 23.937], [0.03, 8.781, 19.77], [2.572, 5.346, 22.126], [8.985, 10.01, 19.524], [2.275, 7.385, 13.536], [0.377, 10.494, 16.231], [7.16, 9.174, 11.736], [7.831, 1.766, 17.542], [7.905, 0.858, 16.02], [7.675, 5.327, 18.633], [4.608, 0.482, 16.836], [3.808, 3.204, 14.034], [2.473, 4.18, 14.592], [2.941, 0.417, 17.428], [5.536, 9.482, 16.925], [5.433, 8.936, 18.598], [3.392, 1.692, 13.3], [0.546, 7.376, 16.46], [2.753, 9.325, 18.158], [2.063, 6.705, 15.928], [9.356, 2.824, 19.655], [9.543, 0.793, 15.342], [9.204, 3.626, 14.361], [0.4, 8.885, 15.453], [2.03, 0.542, 15.91]]}, "structure_after_r2SCAN": {"cell_angstrom": [10.5, 10.5, 29.0], "elements": "O O Si Si O O O O O Si O O O Si Si Si O O Si O Si O O Si O Si O Si O O O O O O O Si Si O Si O Si Si Si O O O Si Si O Si O O O O Si O O Si O O O O O O Si O O O O O Si O Hf O O O O Hf Hf Hf O O O O O Hf O Hf O Hf O O O O Hf Hf O O Hf O O O Hf Hf Hf O O O O Hf O O Hf O O Hf Hf O O O O O O O O Hf O Hf O O O O Hf O O O Hf Hf O Hf O O Hf O O Ba Ge O O Ge O O Ge O Ge Ge O O Ge O O O O Ba O O", "tags": "0101110001010011111010110011101101100000001000010100000110111011010100112212122211112121211122221212111212221122211211221221111211121221222112121111111111111111111111", "positions_angstrom": [[4.548, 9.423, 6.101], [9.81, 3.48, 9.178], [1.286, 8.733, 8.71], [0.661, 2.65, 9.524], [7.154, 6.701, 15.118], [3.51, 1.169, 10.604], [8.358, 1.677, 8.271], [8.595, 7.397, 7.564], [8.01, 4.345, 7.376], [4.333, 6.692, 10.064], [7.079, 8.586, 5.611], [0.546, 1.628, 10.793], [4.397, 6.359, 8.488], [4.321, 5.8, 6.991], [5.634, 8.751, 11.883], [3.434, 0.564, 12.1], [8.887, 8.688, 9.766], [8.699, 4.799, 12.332], [9.394, 5.906, 11.486], [0.946, 1.65, 8.253], [9.356, 7.335, 8.985], [2.76, 8.645, 8.022], [5.914, 1.25, 9.496], [4.55, 4.294, 11.541], [8.089, 6.135, 5.385], [7.242, 4.876, 6.032], [5.586, 7.773, 13.159], [4.46, 1.979, 9.566], [4.575, 9.933, 12.296], [6.336, 0.711, 5.129], [4.954, 8.127, 10.52], [2.733, 6.47, 10.355], [6.229, 2.314, 7.168], [5.059, 8.261, 15.69], [2.957, 4.469, 11.891], [0.662, 1.818, 6.642], [0.393, 9.435, 6.035], [3.767, 2.085, 8.103], [6.037, 2.273, 5.571], [2.039, 2.406, 6.066], [8.977, 3.139, 7.84], [6.831, 1.205, 8.169], [0.701, 0.056, 11.204], [0.237, 0.528, 5.736], [6.647, 10.227, 7.548], [4.456, 2.57, 5.43], [3.451, 2.866, 6.686], [8.726, 8.841, 11.375], [1.895, 8.942, 5.593], [1.903, 5.131, 10.839], [9.952, 2.892, 6.557], [6.951, 3.549, 5.059], [3.434, 4.455, 6.968], [9.718, 8.455, 5.442], [8.378, 7.651, 5.977], [4.718, 3.427, 10.187], [1.704, 3.876, 9.784], [3.227, 8.516, 6.448], [9.79, 10.024, 11.8], [0.54, 5.632, 11.498], [1.924, 10.417, 12.297], [3.613, 6.975, 6.121], [5.137, 3.636, 12.879], [5.16, 5.703, 11.052], [6.135, 9.835, 6.051], [8.945, 6.07, 9.898], [0.512, 7.299, 8.887], [9.18, 7.454, 12.069], [0.296, 9.447, 7.648], [5.799, 5.492, 6.425], [5.704, 7.108, 14.67], [1.284, 9.603, 10.042], [1.6, -0.161, 22.418], [5.435, 8.593, 21.939], [9.238, 7.096, 20.182], [0.232, -0.158, 23.891], [4.677, 3.092, 15.625], [9.437, 1.588, 23.518], [1.599, 6.839, 22.417], [9.437, 8.587, 23.521], [7.756, 4.126, 16.106], [0.343, 0.502, 17.849], [4.034, -0.167, 20.325], [0.384, 5.16, 19.074], [5.48, 6.842, 23.897], [7.555, 8.444, 19.592], [8.292, -0.162, 23.946], [5.724, 5.082, 19.554], [2.712, 1.589, 22.134], [9.285, 5.059, 20.025], [5.406, 4.767, 17.461], [4.142, 3.8, 20.007], [0.232, 6.842, 23.891], [8.292, 3.339, 23.945], [4.184, 8.587, 23.522], [6.848, 6.839, 22.423], [7.814, 7.677, 17.816], [0.185, 5.094, 21.934], [0.71, 1.552, 19.6], [7.96, 1.589, 22.135], [7.058, 1.796, 15.099], [6.893, -0.065, 20.322], [8.031, 6.014, 16.796], [1.6, 3.339, 22.417], [3.762, 8.438, 19.878], [8.291, 6.838, 23.948], [5.48, -0.159, 23.896], [7.961, 5.09, 22.134], [4.13, 6.371, 19.462], [4.343, 1.762, 19.989], [7.962, 8.588, 22.135], [5.48, 3.341, 23.897], [4.184, 5.088, 23.523], [0.395, 7.923, 17.942], [9.891, 5.97, 16.055], [4.185, 1.588, 23.524], [6.344, 2.964, 16.762], [6.646, 6.762, 20.367], [0.185, 8.593, 21.934], [5.434, 5.094, 21.94], [2.573, 4.506, 17.765], [0.232, 3.34, 23.889], [3.039, 3.34, 23.945], [1.274, -0.238, 20.344], [4.546, 6.013, 14.703], [7.692, 1.624, 19.579], [6.935, 3.374, 20.379], [6.849, -0.162, 22.424], [2.774, 1.489, 18.568], [5.774, 2.0, 18.625], [7.296, 9.666, 16.286], [3.04, -0.162, 23.946], [2.398, 5.058, 19.596], [0.185, 1.594, 21.932], [2.713, 8.589, 22.131], [1.662, 3.187, 20.328], [9.436, 5.089, 23.519], [6.848, 3.339, 22.423], [5.433, 1.594, 21.939], [3.555, 4.951, 16.189], [1.869, 7.139, 20.3], [3.039, 6.838, 23.944], [0.184, 8.526, 19.786], [2.712, 5.089, 22.133], [9.142, 9.734, 19.509], [2.791, 8.405, 14.265], [0.411, 10.248, 16.298], [7.168, 9.249, 11.665], [7.974, 1.613, 17.544], [8.023, 0.712, 16.021], [7.826, 5.054, 18.644], [4.694, 0.211, 16.814], [3.919, 3.072, 14.048], [2.559, 3.963, 14.652], [3.057, 0.13, 17.483], [5.722, 9.282, 16.966], [5.582, 8.708, 18.616], [3.525, 1.529, 13.357], [0.619, 7.128, 16.464], [2.878, 9.04, 18.196], [2.196, 6.592, 15.973], [9.476, 2.579, 19.696], [9.665, 0.615, 15.358], [9.384, 3.566, 14.315], [0.389, 8.657, 15.472], [2.132, 0.109, 15.942]]}, "run_times": ["melt and quench of 2 cells with the learned potential PET-MAD, 64 runs (166 atoms): 2,185 to 6,612 s each on 4 vCPUs (AMD EPYC, Intel Xeon).", "r²SCAN relaxation, 128 runs (166 atoms): 106 to 1,053 s each on 16 vCPUs (AMD EPYC, Intel Xeon).", "HSE06 single point, 4 runs (166 atoms): 388 to 528 s each on 16 vCPUs (AMD EPYC)."]}